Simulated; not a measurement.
{"formula": "ZrP2Se", "space_group": "Pm", "property": "band gap", "method": {"name": "HSE06, without phonons or spin–orbit coupling, but for the values that name the coupling", "program": "dft", "known_error": "In our tests on 27 semiconductors to which it gave under 1 eV, HSE06 missed the measured gap by 0.2 eV on average."}, "notes": ["HSE06's band edges were sought on its k-mesh, at points where the ground state's bands lie at or near their edges, and where its own levels pointed to a narrower gap. So a place that symmetry doesn't fix is usually taken from those bands, and is only rough.", "The change that spin–orbit coupling makes to the gap is from HSE06 made self-consistent with it.", "Coordinates of k are in the reciprocal axes of the conventional cell."], "caution": "The crystal's structure or ground state is in some doubt; see the notes after the results.", "values": {"band_gap_eV": 0.16, "gap_type": "indirect", "valence_top_at": "near k = (0.25, 0.11, −0.03)", "conduction_bottom_at": "zone-boundary point k = (0, 0.5, 0.5)", "least_direct_gap_eV": 1.27, "least_direct_gap_at": "zone-boundary point k = (0, 0.5, 0)", "band_gap_with_spin_orbit_eV": 0.13, "least_direct_gap_with_spin_orbit_eV": 1.26}, "structure": {"cell": {"a": 3.589, "b": 3.423, "c": 6.812, "beta": 91.89}, "sites": [["Zr", "1a", 0, 0, 0], ["P", "1a", 0.4635, 0, 0.704], ["P", "1b", 1.0673, 0.5, 0.668], ["Se", "1b", 0.5077, 0.5, 0.175]], "relaxed_in": "r²SCAN+rVV10", "starting_structure": "a calculated one from the Alexandria database"}, "ground_state": {"method": "r²SCAN+rVV10", "program": "dft", "energy_above_hull_meV_per_atom": 87, "band_gap_eV": 0.0, "magnetic_order": "none"}, "notes_on_the_results": {"notes": ["The remaining notes are on the crystal's structure and ground state.", "The crystal's relaxation moved far from the starting structure.", "The ground state's bands, in r²SCAN+rVV10, touch or overlap only slightly, and that functional can close a real gap."]}, "run_times": {"this_property": ["HSE06 single point with band energies (4 atoms, 160 k-points, bands at 5 k-points): 16 s on 16 vCPUs (AMD EPYC).", "r²SCAN+SOC single point with band energies (4 atoms, 320 k-points, with a search for the band edges over many further k-points): 10 s on 16 vCPUs (AMD EPYC).", "HSE06+SOC single point with band energies (4 atoms, 160 k-points, bands at 1 k-point): 63 s on 16 vCPUs (AMD EPYC).", "r²SCAN single point, 2 runs (4 atoms): 6 s (120 k-points) and 9 s (448 k-points) on 4 vCPUs (AMD EPYC).", "r²SCAN single point (4 atoms, 2,548 k-points): 12 s on 16 vCPUs (AMD EPYC).", "r²SCAN single point with band energies, 2 runs (4 atoms, 512 k-points): 10 s (bands at 668 k-points) and 19 s (bands at 2,375 k-points) on 16 vCPUs (AMD EPYC).", "r²SCAN single point with band energies, 2 runs (4 atoms, 512 k-points): 16 s (bands at 30 k-points) and 18 s (bands at 35 k-points) on 4 vCPUs (AMD EPYC).", "Together these used 38 vCPU-minutes."]}}